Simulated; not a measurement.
{"formula": "TlRhF6", "space_group": "C2/m", "property": "Bader charges", "method": {"name": "r²SCAN+rVV10, with Bader's analysis of the density", "program": "our DFT code", "known_error": "In our tests on over 100 crystals, our DFT code's and VASP's mean charges of an element differed by 0.01 e in the median, and by about 0.3 e at most, in perchlorates, where our DFT code's match a calculation with all the electrons."}, "notes": ["A Bader charge is not an oxidation state: in a salt it's usually smaller, and in an alloy it also counts how the atoms share the space.", "Our own script averages the atoms' charges, and gives any maximum of the density on a bond between two like atoms of a non-metal or metalloid to those atoms.", "The values leave out spin–orbit coupling.", "The remaining notes are on the crystal's structure and ground state.", "In our tests on compounds of Rh, Ir, Pd, Pt or Au with oxygen or a halogen, the gap in r²SCAN+rVV10 was typically 30 to 50% narrower than HSE06's, which may itself be too wide."], "values": {"mean_charges_e": {"Tl": 1.93, "Rh": 1.74, "F": -0.61}, "mean_basin_volumes_Å3": {"Tl": 15.3, "Rh": 11.8, "F": 13.2}}, "structure": {"cell": {"a": 5.317, "b": 7.925, "c": 5.15, "beta": 101.93}, "sites": [["Tl", "2a", 0, 0, 0], ["Rh", "2d", 0, 0.5, 0.5], ["F", "4i", 0.2138, 0, 0.6866], ["F", "8j", 0.1981, 0.3397, 0.7549]], "relaxed_in": "r²SCAN+rVV10", "starting_structure": "a calculated one from the Alexandria database"}, "ground_state": {"method": "r²SCAN+rVV10", "program": "our DFT code", "energy_above_hull_meV_per_atom": 72, "magnetic_order": "none"}, "run_times": {"this_property": ["Our DFT code, r²SCAN+rVV10 single point with Bader charges (8 atoms, 392 k-points): 30 s on 4 vCPUs (Intel Xeon)."]}}